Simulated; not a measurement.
{"formula": "CoPO4", "space_group": "Pnma", "property": "relaxed structure and formation energy", "method": {"name": "r²SCAN+U (U = 2.3 eV on Co)", "program": "dft", "known_error": "On oxides and halides with a U in our tests, it missed measured formation enthalpies by 0.03 eV per atom and volumes by 1% on average. Its competing phases and elements may have used one too. Put on one zero, their energies agreed within 0.13 meV per atom in nine of ten, but about one magnetic run in fifty ended in another state."}, "notes": ["A learned potential took the relaxation's first steps, and DFT finished it. No distortion of lower symmetry was looked for, except any that an order of spins or orbitals brings, so the crystal may be unstable against one.", "The hull is built from a list of measured and predicted phases of these elements, in the same method. Most of those were relaxed by a learned potential and then loosely by DFT, which in a few left the potential's cell as it was.", "The energies of the metals with a U, and of O₂, F₂ and Cl₂, each have a shift that is fitted to measured formation enthalpies.", "A label such as O1 counts that element's sites, in the structure's order.", "The formation energy is relative to Co's fitted energy, black P (measured enthalpies usually start from red P or else from white P, which lies higher) and O₂'s fitted energy.", "In our tests on oxides, the gap in r²SCAN with a U missed measured ones by 0.5 eV on average, and was about as often too wide as too narrow.", "r²SCAN+U can choose the wrong magnetic order, or give one to a crystal that really has none."], "caution": "Some of these results are doubtful; see the notes after them.", "structure": {"cell": {"a": 9.592, "b": 5.819, "c": 4.8}, "sites": [["Co", "4c", 0.2312, 0.25, 0.0508], ["P", "4c", 0.4079, 0.25, 0.6133], ["O", "4c", 0.066, 0.25, 0.8465], ["O", "4c", 0.3781, 0.25, 0.301], ["O", "8d", 0.161, 0.5434, 0.2651]], "relaxed_in": "r²SCAN+U (U = 2.3 eV on Co)", "before_relaxation": {"source": "a calculated one from the Materials Project", "space_group": "Pnma", "cell": {"a": 9.958, "b": 5.822, "c": 4.767}, "sites": [["Co", "4c", 0.2192, 0.25, 0.0557], ["P", "4c", 0.4046, 0.25, 0.5872], ["O", "4c", 0.0536, 0.25, 0.8352], ["O", "4c", 0.3848, 0.25, 0.2693], ["O", "8d", 0.1714, 0.5435, 0.2348]]}}, "values": {"formation_energy_eV_per_atom": -1.902, "energy_above_hull_meV_per_atom": 53, "band_gap_eV": 1.62, "gap_is_direct": false, "least_direct_gap_eV": 1.63, "density_g_per_cm3": 3.82, "volume_Å3_per_atom": 11.16, "magnetic_order": "antiferromagnetic", "kind_of_order_is_decided_in_this_method": false, "net_moment_μB_per_formula_unit": 0.0, "dimensions_of_bonding": 3, "is_polar": false, "nearest_neighbours_Å": {"P–O": 1.53, "Co–O": 1.85}, "neighbours": {"Co": "6 O (1 at 1.85, 1 at 1.86 and 4 at 2.10 Å, the nearest two 171° apart) [CoO₆ octahedron, uneven bonds, angles 70 to 108°]", "P": "4 O (2 at 1.53 and 2 at 1.55 Å)", "O1": "1 P at 1.53 Å and 1 Co at 1.86 Å (P–O–Co 141°)", "O2": "1 P at 1.53 Å and 1 Co at 1.85 Å (P–O–Co 141°)", "O3": "1 P at 1.55 Å and 2 Co at 2.10 Å"}, "shortest_distances_of_other_pairs_Å": {"Co–Co": 3.79}, "lowest_mixture_of_other_formulas": [{"formula": "Co2P2O7", "space_group": "P2_1/c", "share_of_atoms": 0.917, "formation_energy_eV_per_atom": -2.133, "structure_is_from": "the Materials Project"}, {"formula": "O2", "share_of_atoms": 0.083}], "energy_above_that_mixture_meV_per_atom": 53}, "notes_on_the_results": {"notes": ["Through its 6 O, Co shares an edge with 1 P, and corners with 4 Co (Co–O–Co 129°) and 4 P. Through its 4 O, P shares an edge with 1 Co, and corners with 4 Co.", "Another structure of this formula, one from the Materials Project in space group Cmcm, lies 38 meV per atom below the crystal. That structure has a formation energy of −1.941 eV per atom and 10.6 Å³ per atom, and is listed with 12 atoms in its primitive cell. On its own mesh of k-points, that structure's gap is 1.4 eV in r²SCAN+U (a full calculation may find another magnetic order, and a gap that differs by about 1 eV).", "Occupations of the d shells' natural orbitals, out of 1 for each spin, with U = 2.3 eV on Co: Co, majority 1.00 × 3, 0.99 × 2 and minority 1.00, 0.31, 0.19, 0.18 × 2.", "The electrons with a U may settle in several states, and this is the lowest that a search found in this cell.", "The band gap is indirect, from the zone-boundary point k = (0.5, 0, 0.5) to the zone-boundary point k = (0, 0, 0.5). The least direct gap lies at the zone-boundary point k = (0, 0, 0.5). Here k is in the reciprocal axes of the conventional cell."]}, "run_times": {"relaxation_and_ground_state": ["The learned potential PET-OMat, first guess at the structure, which DFT may not use (24 atoms): 16 s on 4 vCPUs (AMD EPYC).", "r²SCAN+U single point, 12 runs (24 atoms): from 8 s (36 k-points, light settings) to 29 s (36 k-points, spin-polarised, light settings) on 4 vCPUs (AMD EPYC), summing to 3.5 min.", "r²SCAN+U single point, 10 runs (spin-polarised): from 14 s (48 atoms, 16 k-points, light settings) to 25 s (24 atoms, 144 k-points) on 16 vCPUs (AMD EPYC), summing to 2.9 min.", "r²SCAN+U search for the lowest filling of the orbitals, 2 runs (24 atoms, 12 k-points, spin-polarised, light settings): 18 to 66 s each on 4 vCPUs (AMD EPYC).", "r²SCAN+U relaxation, 5 runs (24 atoms): from 7 s (48 k-points, 2 steps) to 30 s (36 k-points, spin-polarised, 6 steps) on 16 vCPUs (AMD EPYC), summing to 82 s.", "r²SCAN+U single point with band energies, 2 runs (24 atoms, 144 k-points, spin-polarised): 20 s (bands at 30 k-points) and 34 s (bands at 94 k-points) on 16 vCPUs (AMD EPYC).", "Together these used 1.7 vCPU-hours."]}}